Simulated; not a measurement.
{"title": "A matched pair for the selective deposition of HfO₂: HfCp₂Cl₂, with no inhibitor, on Pt(111) and on SiO₂", "precursor": "HfCp₂Cl₂ [dichlorobis(cyclopentadienyl)hafnium]", "series": ["Selective deposition: HfCp₂Cl₂ [dichlorobis(cyclopentadienyl)hafnium], with no inhibitor, on two surfaces. The first is each member in turn, and the second is amorphous SiO₂ with 4.1 OH per nm²", "Selective deposition: each precursor, with no inhibitor, on two surfaces. The first is bare Pt(111), and the second is amorphous SiO₂ with 4.1 OH per nm²"], "method": "Plane-wave PAW DFT, on periodic slabs. Learned potentials quenched any glass and proposed the poses and paths, and r²SCAN+rVV10 refined the lowest, so it gives the structures, bond lengths and charges. The other functionals' energies are single points on those structures, with hybrids only where the slab has a gap. A lower pose or path may exist, and only a few sorts of first reaction were searched.", "known_errors": "Such calculations failed our test of whether they predict a measured selectivity. A kinetic rule, which we fixed beforehand, turned their energies into a call of growth on one surface, on the other, or with no selectivity. It was right for 22 of 50 published cases (44%), where always saying “no selectivity” is right for 25. Of the 25 selective cases it got 6 and had 3 backwards, and it called 9 of the other 25 selective. Where all the functionals agreed it was right for 19 of 38. On 24 further cases it got 11, as does that same guess. This tests the slabs, the energies and that rule together, and says nothing of any one energy's accuracy. The simpler comparisons of rates that are given here weren't tested themselves, and neither they nor the methods' agreement should be read as a forecast of whether or where a film grows. Each surface is one small, ideal patch, which is taken to stay as it is. A rate is that of the most reactive site that was found, however scarce, so a face with few such sites can seem as reactive as one with many. Steps, grain boundaries, dirt, later reactions, the precursor's decomposition in the gas and the growth of nuclei are left out, so a ratio of first steps' rates isn't a film's selectivity. This method's transition states missed our check against measurements: r²SCAN+rVV10 put 18 of 19, mostly of small molecules on silicon and metals, lower against the gas than experiments do, and was off by 0.38 eV on average (76% of their mean size, or 3.7 decades in a rate at 250 °C), and rev-vdW-DF2 by 0.30 eV (59%). A second check judged r²SCAN+rVV10's mean errors by pass marks that we fixed beforehand. Its measurements are mostly of small molecules, and its desorptions mostly of weakly bound ones, near 200 K. The 55 free-energy barriers to desorption from metals were 22% off, mostly too high, which passes, but is no better than guessing one value for all (rev-vdW-DF2 was 30% off, mostly too low, and misses). Without Au and Ag r²SCAN+rVV10's error is 32%, which would miss. The 31 on bare oxides and graphite were 18% off, which passes (rev-vdW-DF2 was 29% off, and misses). The 20 prefactors of desorption were 1.5 decades off, mostly too high, which only just passes, but is no better than guessing one value for all. The 16 free-energy barriers to a first reaction on metals were 26% off, mostly too low, which misses (rev-vdW-DF2 was 26% off, mostly too low, and misses). The 14 free-energy barriers to a layer's decomposition on metals were 51% off, mostly too high, which misses, and is no better than guessing one value for all (rev-vdW-DF2 was 50% off, and misses). The worst was four times too high, in a perfect layer that left its fragments no free site, and 3 more layers gave no value. The 10 chances that a precursor reacts at a collision were 4.2 decades off, too high in 8, which misses, and is no better than guessing one value for all (rev-vdW-DF2 was 4.0 decades off, too high in 8, and misses). About half of those references are our estimates from the dose that saturates a face, whereas the calculation is for its best site. The 12 chances that H₂ or CH₄ reacts at a collision with a metal were 1.6 decades off, too high in 12, which passes (rev-vdW-DF2 was 1.0 decades off, too high in 10, and passes). The 43 full layers' densities were 27% off, which misses. On metals the outcome was right for 42 of 43 molecules that react on heating, and 18 of 27 that leave whole, which misses. Another 5 of its slowest cases hadn't ended. No rate was checked for a precursor of Mo, Ru or Hf, on a native oxide, or for any precursor on a layer. The SiO₂ slab isn't in its lowest form. The values here count from the slab as it was prepared, unless they say otherwise.", "definitions": "Energies are electronic ones, in eV, with no zero-point term. A binding energy, a top and a reaction energy count from the surface and the molecule apart, and are negative where they lie lower. A reaction's top is its highest saddle, or what stands in for one, and its products may lie higher still. Its barrier is that top above the whole molecule's bound state, as it's given. No barrier was searched between that state and the gas or a path's start, so the desorption barrier is taken as the binding's size. A reaction's values are those of the site where its path was followed, and its product may lie lower at another. A table of the fastest reaction's rates takes each method's own fastest at each temperature. A star marks what is bound to the surface, and ·H a molecule or ligand that has taken up a hydrogen.", "rates": {"about": "Rates are by transition-state theory, from each named method's energies on r²SCAN+rVV10's structures, with a value for each temperature. The spread is the range of the methods' logarithms. rev-vdW-DF2 and optB88-vdW are close kin, so their agreement shows little. Gases are ideal, with their translation, rigid rotation, symmetry number and spin. Calculated vibrations are r²SCAN+rVV10's harmonic ones, of the whole molecule and of the surface's light atoms that it engages. A small imaginary one counts as real, and any under 50 cm⁻¹ is raised to that. Estimated vibrations come from a rule of ours, which turns a gas's rigid motions into soft vibrations and is fitted to calculated ones, so their prefactors are only typical ones. On 919 calculated states, most of them outside that fit, it misses the free energy's thermal part by 12% on average (about 13-fold in a rate at 280 °C), and by far more with bulky ligands, so it's shifted to match a like calculated state where there is one. Every site is taken to cover 0.2 nm², to match the calculated one, to ignore its neighbours and to trap each molecule that strikes it while it's empty. Desorption follows from that by detailed balance. “At once” marks a constant over kT/h, about 10¹³ s⁻¹, where this theory fails and no spread is given. A reaction's rate is how fast an unreacted site is converted for good, if that were its only reaction. A product can fall back until its by-product leaves, or until a further step uses it up, which is assumed to take a second. Only the time that a site spends unreacted is counted, so a rate can exceed that step's. An H atom that splits off an arriving molecule on a metal is assumed not to return. The rate includes the wait for a molecule, so it can't exceed the collisions, and methods that all reach that limit may still differ on the barrier. Tunnelling, other conformers and a weakly bound molecule's free gliding are left out, so the spread isn't the whole error. These are single steps on an ideal face, and not rates of growth.", "celsius": [150, 250, 350], "pressures_Pa": {"precursor": 10}}, "surfaces": {"Pt(111)": {"is": "bare Pt(111)", "work_function_eV": {"r²SCAN+rVV10": 5.82}}, "SiO₂": {"is": "amorphous SiO₂ with 4.1 OH per nm²", "note": "This is one patch of 1.5 nm² of one glass, whose sites differ from each other and from other patches'. It has strained small rings, and hollows about 5 Å deep.", "its_form_here": "These are the values of another form of the surface, 0.02 eV below the prepared one in r²SCAN+rVV10, to which it relaxed once a molecule was taken off.", "slab's_band_edges_from_the_vacuum_eV": {"r²SCAN+rVV10": {"highest_filled": -7.93, "lowest_empty": -1.73}, "HSE06-D3(BJ)": {"highest_filled": -8.87, "lowest_empty": -1.55}}}}, "precursor_on_the_clean_surfaces": {"Pt(111)": {"cell": "1.07 nm², 64 atoms before the gas, 3×3 k-points and 570 eV", "doubts": ["Some of these results are doubtful; see the notes after them."], "whole_molecule": {"held_by": "1 bond between its Hf and the face's Pt and 2 bonds between its Cl and the face's Pt", "shortest_distances_Å": {"its Hf to the face's Pt": 2.83, "its Cl to the face's Pt": 2.36}, "its_most_stretched_bond": "Hf–Cl, by 12%", "bader_charge_of_the_bound_molecule_e": 0.27, "binding_energy_eV": {"r²SCAN+rVV10": -1.65, "rev-vdW-DF2": -1.19, "optB88-vdW": -1.32, "spread": "0.46 eV (28%)"}, "vibrations": "calculated", "desorption": {"log10_prefactor_per_second_at_250_C": 18.1, "log10_rate_constant_per_second": {"r²SCAN+rVV10": [-0.7, 2.9, 5.3], "rev-vdW-DF2": [4.8, 7.4, 9.1], "optB88-vdW": [3.3, 6.2, 8.1], "spread": [5.5, 4.5, 3.8]}}}, "fastest_reaction_by_r²SCAN+rVV10_at_250_C": {"equation": "HfCp₂Cl₂ → C₁₀H₉Cl₂Hf* + H*, by C–H scission", "doubts": ["Some of these results are doubtful; see the notes after them."], "sort": "scission of one of its C–H bonds", "lengths_at_its_top_Å": {"C–H, parting": 1.42}, "bader_charge_of_the_gas's_atoms_at_its_end_e": 0.13, "barrier_eV": {"r²SCAN+rVV10": 0.44, "rev-vdW-DF2": 0.48, "optB88-vdW": 0.61, "spread": "0.17 eV (39%)"}, "top_eV": {"r²SCAN+rVV10": -1.21, "rev-vdW-DF2": -0.71, "optB88-vdW": -0.71, "spread": "0.50 eV (41%)"}, "reaction_energy_eV": {"r²SCAN+rVV10": -1.92, "rev-vdW-DF2": -1.32, "optB88-vdW": -1.36, "spread": "0.60 eV (31%)"}, "vibrations": "calculated and estimated", "log10_prefactor_per_second_at_250_C": 12.3, "notes_on_the_results": {"doubts": ["By r²SCAN+rVV10 at 250 °C its H could return within a second, so its rate holds only if that H is carried off.", "Another proposed path, which might be lower, came to nothing in DFT.", "Its reaction energy is that of a lower form of the product, to which no way was calculated."]}}, "log10_rate_of_the_fastest_reaction_per_site_per_second": {"r²SCAN+rVV10": [4.1, 4.1, 4.0], "rev-vdW-DF2": [4.1, 4.1, 4.0], "optB88-vdW": [4.1, 4.1, 4.0], "spread": [0.0, 0.0, 0.0]}, "other_reactions": [{"equation": "HfCp₂Cl₂ → Hf(C₅H₅)₂Cl* + Cl*", "doubts": ["Some of these results are doubtful; see the notes after them."], "r²SCAN+rVV10": {"top_eV": -1.4, "reaction_energy_eV": -1.57}, "notes_on_the_results": {"doubts": ["At 250 °C its product mostly falls back.", "One of its bonds parts where no saddle was located, so its saddle is that of another stage.", "Its saddle is very loose, or another motion's.", "Its reaction energy is that of a lower form of the product, to which no way was calculated."]}}, {"equation": "HfCp₂Cl₂ → Hf(C₅H₅)Cl₂* + C₅H₅*", "doubts": ["Some of these results are doubtful; see the notes after them."], "r²SCAN+rVV10": {"top_eV": -1.18, "reaction_energy_eV": -3.8}, "notes_on_the_results": {"doubts": ["One of its bonds parts where no saddle was located, so its saddle is that of another stage."]}}], "notes_on_the_results": {"doubts": ["The lowest pose, at -1.96 eV in r²SCAN+rVV10, has one of the molecule's own bonds open. It isn't taken as the bound molecule, as a reaction's path opens such a bond on its way. That can be easy, and a molecule that settles in that pose is held more firmly, and may face higher barriers, than is given.", "The program warned of the electronic state or energy of the bound molecule (unconfirmed nonmagnetic state)."]}}, "SiO₂": {"cell": "1.45 nm², 101 atoms before the gas, 1×1 k-points and 540 eV", "whole_molecule": {"held_by": "1 hydrogen bond between its Cl and the face's H", "shortest_distances_Å": {"its Cl to the face's H": 2.09}, "bader_charge_of_the_bound_molecule_e": 0.07, "binding_energy_eV": {"r²SCAN+rVV10": -1.31, "rev-vdW-DF2": -1.22, "optB88-vdW": -1.56, "HSE06-D3(BJ)": -1.51, "ωB97M-V": -1.39, "spread": "0.34 eV (26%)"}, "vibrations": "calculated", "desorption": {"log10_prefactor_per_second_at_250_C": 18.4, "log10_rate_constant_per_second": {"r²SCAN+rVV10": [4.0, 6.7, 8.6], "rev-vdW-DF2": [5.1, 7.6, 9.3], "optB88-vdW": [1.0, 4.3, 6.6], "HSE06-D3(BJ)": [1.6, 4.8, 7.0], "ωB97M-V": [3.0, 6.0, 7.9], "spread": [4.1, 3.3, 2.7]}}}, "fastest_reaction_by_r²SCAN+rVV10_at_250_C": {"equation": "O–H* + HfCp₂Cl₂ → O–Hf(C₅H₅)₂Cl* + HCl", "sort": "exchange of its Cl with the face's O–H", "lengths_at_its_top_Å": {"O–H, parting": 1.08, "H–Cl, forming": 1.72, "Hf–O, forming": 2.19}, "barrier_eV": {"r²SCAN+rVV10": 0.87, "rev-vdW-DF2": 0.93, "optB88-vdW": 1.03, "HSE06-D3(BJ)": 1.04, "ωB97M-V": 0.96, "spread": "0.17 eV (20%)"}, "top_eV": {"r²SCAN+rVV10": -0.45, "rev-vdW-DF2": -0.29, "optB88-vdW": -0.53, "HSE06-D3(BJ)": -0.47, "ωB97M-V": -0.43, "spread": "0.24 eV (53%)"}, "reaction_energy_with_the_by_product_in_the_gas_eV": {"r²SCAN+rVV10": -0.23, "rev-vdW-DF2": -0.16, "optB88-vdW": -0.34, "HSE06-D3(BJ)": -0.26, "ωB97M-V": -0.26, "spread": "0.18 eV (78%)"}, "desorption_barrier_of_the_by_product_eV": {"r²SCAN+rVV10": 0.3, "rev-vdW-DF2": 0.26, "optB88-vdW": 0.33, "HSE06-D3(BJ)": 0.27, "ωB97M-V": 0.26, "spread": "0.07 eV (23%)"}, "vibrations": "calculated", "log10_prefactor_per_second_at_250_C": 11.3, "notes_on_the_results": {"doubts": ["A path with a saddle 0.41 eV lower was passed over, for its poorer product or its other stages."]}}, "log10_rate_of_the_fastest_reaction_per_site_per_second": {"r²SCAN+rVV10": [1.7, 1.1, 0.4], "rev-vdW-DF2": [0.2, -0.4, -0.9], "optB88-vdW": [0.0, 1.7, 1.1], "HSE06-D3(BJ)": [-0.2, 1.2, 0.5], "ωB97M-V": [0.8, 0.9, 0.3], "spread": [1.9, 2.1, 2.0]}, "other_reactions": [{"equation": "O–H* + HfCp₂Cl₂ → O–Hf(C₅H₅)Cl₂* + CpH", "r²SCAN+rVV10": {"top_eV": 0.07, "reaction_energy_with_the_by_product_in_the_gas_eV": -0.76}, "notes_on_the_results": {"doubts": ["A neighbouring proton served, and at the path's end its group hasn't got the reacting group's own in return."]}}]}}, "comparison": {"about": "These are calculated steps on ideal slabs, and no forecast of whether or where a film grows, even where the methods agree. A rule that we built on such steps called 22 of 50 published cases of selective deposition rightly (44%), where always saying “no selectivity” gets 25. What follows comes from the same states as the rates above. The precursor's uptake is how often an empty site gains it for at least a second. Where the bound molecule stays that long, every collision is assumed to count, less any that a calculated saddle before that state turns back. Otherwise it's the collisions times the chance of its likeliest reaction that leaves its central atom there. It has a range where a product can fall back or carry that atom off, or where the whole molecule, if it ignored its neighbours, would fill most sites but leaves within a second, as the further step that uses that state up takes a second or no time. Where r²SCAN+rVV10 has a by-product leave within that second, its calculated exit is the further step, and gives no range.", "log10_of_the_precursor's_uptake_on_Pt(111)_over_that_on_SiO₂": {"r²SCAN+rVV10": ["0.0 to 2.0", 3.0, 3.6], "rev-vdW-DF2": [3.9, 4.5, 4.9], "optB88-vdW": ["0.0 to 1.1", 2.2, 2.9], "spread": [3.9, 2.3, 2.0]}, "at_250_C": "By r²SCAN+rVV10, on Pt(111) the precursor is taken up by reacting (HfCp₂Cl₂ → C₁₀H₉Cl₂Hf* + H*, by C–H scission), at about 10^4 s⁻¹. On Pt(111) that holds only if the H that it loses doesn't return. On SiO₂ the precursor is taken up by reacting (O–H* + HfCp₂Cl₂ → O–Hf(C₅H₅)₂Cl* + HCl), at about 10^1 s⁻¹. On SiO₂ that reaction may have an easier way than the one that is given, so the rate may be too low. Its calculated uptake is at least tenfold faster on Pt(111) by all 3 methods. It's over 1 s⁻¹ on both by r²SCAN+rVV10 and optB88-vdW."}, "run_times": {"about": "Measured hours of all the calculations that this pair draws on, most of which other records share. A card is a GPU.", "programs": ["dft", "dft", "PET-MAD-S 1.6.0", "simple-dftd3 1.7"], "r²SCAN+rVV10": {"core_hours": 903.12, "card_hours": 0.24}, "rev-vdW-DF2": {"core_hours": 57.4}, "optB88-vdW": {"core_hours": 50.57}, "HSE06-D3(BJ)": {"core_hours": 0.11, "card_hours": 0.05}, "ωB97M-V": {"core_hours": 0.3, "card_hours": 0.12}, "searches, and other runs": {"core_hours": 213.39, "card_hours": 0.09}}}